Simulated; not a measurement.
{"formula": "CsLi2(OH)3", "space_group": "P2_1/m", "property": "large polarons", "method": {"name": "r²SCAN, by Fröhlich's model and Feynman's solution of it, from the band masses, the Born charges and the vibrations at Γ", "program": "dft", "known_error": "In our tests on six simple semiconductors and halides, the electrons' coupling lay within 20% of the value that follows from measurements in five (listed by Devreese, arXiv:cond-mat/0004497) and was half of it in CuCl (whose measured phonon we took from memory), and holes, edges of d or f bands and compounds of Pb, Bi or Po weren't tested."}, "notes": ["Masses are in electron masses, at the polar phonons' energy from each band edge, and α is the Fröhlich coupling. The model leaves out short-range forces, which can trap a carrier whatever its α.", "Here k is in the reciprocal vectors of the cell that is given.", "The remaining notes are on the crystal's structure and ground state.", "The gap in r²SCAN is typically 20 to 30% too narrow, by our tests."], "caution": "The crystal's structure or ground state is in some doubt; see the notes after the results.", "structure": {"cell": {"a": 6.321, "b": 5.291, "c": 6.354, "beta": 106.16}, "sites": [["Cs", "2e", 0.1563, 0.25, 0.2747], ["Li", "4f", 0.3497, 0.0035, 0.8156], ["O", "2e", 0.1182, 0.25, 0.7881], ["O", "2e", 0.5977, 0.25, 0.9295], ["O", "2e", 0.6838, 0.25, 0.4093], ["H", "2e", -0.0066, 0.25, 0.6592], ["H", "2e", 0.6219, 0.25, 0.5312], ["H", "2e", 0.7307, 0.25, 0.8842]], "relaxed_in": "r²SCAN", "starting_structure": "a calculated one from the Materials Project"}, "values": {"electron_frohlich_coupling": 3.46, "electron_polaron_binding_meV": 166, "electron_polaron_mass_m_e": 1.1, "hole_frohlich_coupling": 10.2, "hole_polaron_binding_meV": null, "hole_polaron_mass_m_e": null, "mean_longitudinal_polar_phonon_meV": 46}, "ground_state": {"method": "r²SCAN", "program": "dft", "energy_above_hull_meV_per_atom": 0, "magnetic_order": "none"}, "notes_on_the_results": {"notes": ["ε∞ is 2.55 and ε₀ is 7.92, and 1/ε∞ − 1/ε₀, as a mean over directions, is 0.264. The longitudinal polar modes that screen most lie between 16 and 87 meV. One mean stands for them only roughly.", "Electrons, at Γ: the conductivity mass is 0.52, and α uses ⟨√m⟩² = 0.51. Summed over the polar modes, α is 3.46, and with a mean phonon of 46 meV the length √(ħ/2mω) is 12.7 Å. The polaron is bound by 166 meV, and its mass is 1.1.", "Holes, at Γ: the conductivity mass is 4.9, and α uses ⟨√m⟩² = 4.5. Summed over the polar modes, α is 10.18, and with a mean phonon of 46 meV the length √(ħ/2mω) is 4.3 Å. The polaron is bound by 645 meV, and its mass is 860. With the band's anisotropy, the coupling adds to the polaron's mass, to first order, as α = 12.56 would in a round band. By direction and band, the masses run from about 1.5 to 16 or more, so one mass stands for them only roughly. The polaron's binding and mass count as no value, since so strongly coupled a carrier may well trap itself and hop, which a large polaron's model doesn't describe. Many carriers would lie further from the edge than the band was followed, so the conductivity mass and the polaron's mass are rough. Another valley at a point near k = (0.5, 0.43, −0.5), 0.11 eV further from the gap, is left out.", "Each band within 0.12 eV of an edge is calculated out to 0.4 Å⁻¹ from it, and interpolated smoothly between the calculated directions. The conductivity mass is from the carriers' mean squared speed in those bands, by Boltzmann's weights. Their kT is set to two fifths of the phonons' energy, so that a parabolic band's current would be carried at that energy.", "For the coupling and the range of masses, a band is taken as a parabola in each direction, which understates α and the polaron's mass where it flattens further out. Where it doesn't reach the phonons' energy, the parabola is fitted where it comes nearest to that, and is rough. In the coupling, a split-off band counts by its Boltzmann factor at 300 K, or is left out if it's over 0.04 eV away and flat in some direction. A polaron's mass is the conductivity mass times the factor that Feynman's whole solution gives for the ellipsoid that best fits its band.", "The remaining notes are on the crystal's structure and ground state.", "Learned potentials relaxed some other structures of this formula and put them higher, and DFT didn't calculate them, so one may still be lower."]}, "run_times": {"this_property": ["r²SCAN DFPT Γ-point phonons, permittivity and Born charges with their ground state (18 atoms, 54 k-points, further k-points of its own for the field's response): 25 s on 16 vCPUs (Intel Xeon).", "r²SCAN single point with band energies (18 atoms, 54 k-points, bands at 105 k-points): 8 s on 16 vCPUs (Intel Xeon).", "r²SCAN single point with band energies, 3 runs (18 atoms, 54 k-points): from 14 s (bands at 34 k-points) to 16 s (bands at 28 k-points) on 4 vCPUs (Intel Xeon), summing to 46 s.", "Together these used 12 vCPU-minutes."]}}